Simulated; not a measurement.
{"formula": "Tl2Ba2CaCu2O8", "space_group": "I4/mmm", "property": "band gap", "method": {"name": "HSE06, without phonons or spin–orbit coupling", "program": "dft", "known_error": "In our tests on nine magnetic oxides of copper, HSE06's gap was always wider than the measured one, by 1.4 eV on average."}, "notes": ["Whether the gap is direct is judged in the zone of the magnetic cell, which is twice as large as the crystal's primitive cell and folds its bands.", "Spin–orbit coupling, which is left out, may narrow or close this gap.", "In our tests on 202 insulators with thallium, it took 0.15 eV off the gap in the median, and up to 1.0.", "HSE06 with spin–orbit coupling isn't set up here for magnets.", "The remaining notes are on the crystal's structure and ground state.", "r²SCAN binds monovalent Cu in oxides too weakly against divalent Cu and the metal, by about 0.1 eV for each Cu atom in our test against measurement. So it makes Cu₂O unstable against CuO and Cu, though the real one is stable.", "Without a U, r²SCAN can turn an insulating oxide or halide with moments into a metal.", "r²SCAN can give a metal moments that are too large, or that the real one lacks, and can choose the wrong order."], "caution": "The crystal's structure or ground state is in some doubt; see the notes after the results.", "values": {"band_gap_eV": 0.57, "gap_type": "indirect", "least_direct_gap_eV": 1.08, "band_gap_with_spin_orbit_eV": null, "sizes_of_the_largest_moments_within_atomic_spheres_μB": {"Cu": 0.65}}, "structure": {"cell": {"a": 3.846, "c": 29.985}, "sites": [["Tl", "4e", 0, 0, 0.2878], ["Ba", "4e", 0, 0, 0.1166], ["Ca", "2a", 0, 0, 0], ["Cu", "4e", 0, 0, 0.4496], ["O", "4e", 0, 0, 0.2195], ["O", "4e", 0, 0, 0.3545], ["O", "8g", 0, 0.5, 0.0519]], "relaxed_in": "r²SCAN", "starting_structure": "a calculated one from the Materials Project"}, "ground_state": {"method": "r²SCAN", "program": "dft", "energy_above_hull_meV_per_atom": 3, "band_gap_eV": 0.0, "band_gap_with_spin_orbit_eV": 0.0, "magnetic_order": "antiferromagnetic"}, "notes_on_the_results": {"notes": ["The structure was relaxed as a metal's, since r²SCAN leaves it no gap.", "The remaining notes are on the crystal's structure and ground state.", "Learned potentials relaxed some other structures of this formula and put them higher, and DFT didn't calculate them, so one may still be lower."]}, "run_times": {"this_property": ["HSE06 single point with band energies, 2 runs (30 atoms, 45 k-points, spin-polarised): 93 s (bands at 7 k-points) and 1.8 min (bands at 5 k-points) on 32 vCPUs (AMD EPYC).", "PBEsol+U single point, 2 runs (30 atoms, 9 k-points, spin-polarised): 14 s each on 4 vCPUs (Intel Xeon).", "PBEsol+U search for the lowest filling of the orbitals (30 atoms, 9 k-points, spin-polarised, light settings): 24 s on 4 vCPUs (Intel Xeon).", "HSE06 single point with band energies (30 atoms, 45 k-points, bands at 7 k-points, spin-polarised): 12 min on 32 vCPUs (AMD EPYC).", "Together these used 8.3 vCPU-hours."]}}